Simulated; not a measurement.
{"formula": "Hf3GaCN", "space_group": "P-3m1", "property": "orbital make-up of the electronic states", "method": {"name": "r²SCAN, with Löwdin's projections of the states", "program": "our DFT code", "known_error": "In our tests on 61 crystals, our DFT code and VASP agreed within 0.05 eV on a centre and 1 point on a share nine times in ten, but another choice of orbitals often changes a share by 10 to 60% of itself, and typically moves a centre by 0.1 eV, or by 0.3 for an early metal's d and 0.7 for a metal's p."}, "notes": ["Our DFT code projects the states on free atoms' orbitals, made orthogonal by Löwdin's method, and our own script averages over energy, so counts and shares are approximate.", "A shell's centre is the mean energy of the middle 80% of its filled states, over all its element's atoms, and its marks are the means around their 10% and 90% points. Its count includes its share of the bonds, so a formally empty shell has one too.", "What a shell has below the lowest energy that is counted, as in the 2s bands of N, O and F, is left out, so its count can be short.", "Energies are from the Fermi level, and states are counted down to −12 eV, or −17 for Ga 4s. A shell may have gaps between its marks, so its centre is a mean and needn't be a level. Weight in a distant band can pull a mark far out, and the centre too.", "Densities of states are of both spins, and are converged to about 5%, except beside narrow peaks and in dips. Those at the Fermi level are averaged over about 0.1 eV, so beside a steep edge they take in its tail.", "The rest of the states lies in shells that aren't named, such as most elements' outer s, or in no orbital, as between the atoms. Most metals' empty p shells aren't projected on, so their neighbours' counts and shares take in part of that weight.", "These states are calculated without spin–orbit coupling, which would split Hf 5d."], "structure": {"cell": {"a": 3.253, "c": 19.041}, "sites": [["Hf", "1a", 0, 0, 0], ["Hf", "1b", 0, 0, 0.5], ["Hf", "2d", "1/3", "2/3", 0.1339], ["Hf", "2d", "1/3", "2/3", 0.365], ["Ga", "2c", 0, 0, 0.2478], ["C", "2d", "1/3", "2/3", 0.573], ["N", "2d", "1/3", "2/3", 0.933]], "relaxed_in": "r²SCAN", "starting_structure": "a calculated one from the Open Quantum Materials Database"}, "values": {"filled_shells": {"Hf 5d": {"electrons_per_atom": 2.7, "centre_eV": -3.39, "lower_mark_eV": -7.8, "upper_mark_eV": -0.6}, "Ga 4s": {"electrons_per_atom": 1.2, "centre_eV": -6.21, "lower_mark_eV": -8.5, "upper_mark_eV": -3.1}, "Ga 4p": {"electrons_per_atom": 2.2, "centre_eV": -2.5, "lower_mark_eV": -6.7, "upper_mark_eV": -0.9}, "C 2p": {"electrons_per_atom": 3.3, "centre_eV": -3.42, "lower_mark_eV": -5.3, "upper_mark_eV": -2.0}, "N 2p": {"electrons_per_atom": 4.1, "centre_eV": -5.73, "lower_mark_eV": -7.3, "upper_mark_eV": -4.1}}, "states_at_the_fermi_level_per_eV_per_atom": 0.3, "mean_states_per_eV_per_atom_in_ranges_from_the_fermi_level": {"−1.5 to 0 eV": 0.31, "−0.3 to 0 eV": 0.39, "0 to 0.3 eV": 0.28, "0 to 1.5 eV": 0.3}, "shares_at_the_fermi_level_percent": {"Hf 5d": 78, "Ga 4p": 9, "N 2p": 6, "C 2p": 2, "Ga 4s": 1, "the rest": 4}, "states_at_the_fermi_level_per_eV_per_atom_of_its_element": {"Hf 5d": 0.46, "Ga 4s": 0.018, "Ga 4p": 0.16, "C 2p": 0.041, "N 2p": 0.11}}, "ground_state": {"method": "r²SCAN", "program": "our DFT code", "energy_above_hull_meV_per_atom": 66, "magnetic_order": "none"}, "notes_on_the_results": {"notes": ["Within 1.5 eV of the Fermi level the density of states, per eV and atom and averaged over about 0.1 eV, is highest (0.43) at the lower end of that range. Within 1.5 eV of the Fermi level it is lowest (0.21) at +0.65 eV."]}, "run_times": {"this_property": ["Our DFT code, r²SCAN single point with density of states (12 atoms, 507 k-points, 2,116-point k-mesh for the density of states): 29 s on 16 vCPUs (AMD EPYC)."]}}